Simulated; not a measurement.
{"formula": "V12CrAl3", "space_group": "Pmmm", "property": "relaxed structure and formation energy", "method": {"name": "r²SCAN", "program": "dft", "known_error": "On magnetic metals in our tests, it missed measured formation enthalpies by 0.08 eV per atom and volumes by 2% on average. Its competing phases and elements may have used any of our builds. Put on one zero, their energies agreed within 0.13 meV per atom in nine of ten, but about one magnetic run in fifty ended in another state."}, "notes": ["A learned potential took the relaxation's first steps, and DFT finished it. No distortion of lower symmetry was looked for, except any that an order of spins or orbitals brings, so the crystal may be unstable against one.", "The hull is built from a list of measured and predicted phases of these elements, in the same method. Most of those were relaxed by a learned potential and then loosely by DFT, which in a few left the potential's cell as it was.", "In our tests the cohesive energies of 22 transition metals missed by 0.4 eV per atom on average, and a compound carries its elements' errors in proportion.", "The states at the Fermi level are averaged over about 0.1 eV.", "A label such as V1 counts that element's sites, in the structure's order.", "The formation energy is relative to bcc V, antiferromagnetic bcc Cr and fcc Al.", "Our list of phases has no other structure of this formula, so none was compared.", "r²SCAN puts the magnetic metals Cr, Fe and Co too low in energy beside many of their compounds, so one that has been made can seem unstable, most of all where that element is among its competing phases. In our tests, the formation energies of CoSb, Co₂P, Zr₂Co, HfCo₂, FeGe, FeSi and Cr₃Si lay about 0.1 to 0.2 eV per atom above measured ones, but those of Pt's alloys with Cr or Fe (CrPt₃, FePt, FePt₃ and Fe₃Pt) lay about as far below.", "r²SCAN can give a metal moments that are too large, or that the real one lacks, and can choose the wrong order."], "structure": {"cell": {"a": 4.774, "b": 4.784, "c": 9.491}, "sites": [["V", "2i", 0.2567, 0, 0], ["V", "2j", 0.2545, 0, 0.5], ["V", "2r", 0, 0.5, 0.1218], ["V", "2r", 0, 0.5, 0.3767], ["V", "4v", 0.5, 0.2555, 0.2448], ["Cr", "1f", 0.5, 0.5, 0], ["Al", "1h", 0.5, 0.5, 0.5], ["Al", "2q", 0, 0, 0.25]], "relaxed_in": "r²SCAN", "before_relaxation": {"source": "a calculated one from the Alexandria database", "space_group": "Pmmm", "cell": {"a": 4.766, "b": 4.804, "c": 9.546}, "sites": [["V", "2i", 0.2568, 0, 0], ["V", "2j", 0.2492, 0, 0.5], ["V", "2r", 0, 0.5, 0.1201], ["V", "2r", 0, 0.5, 0.372], ["V", "4v", 0.5, 0.2568, 0.2422], ["Cr", "1f", 0.5, 0.5, 0], ["Al", "1h", 0.5, 0.5, 0.5], ["Al", "2q", 0, 0, 0.2496]]}}, "values": {"formation_energy_eV_per_atom": -0.131, "energy_above_hull_meV_per_atom": 78, "cohesive_energy_eV_per_atom": 4.53, "band_gap_eV": 0.0, "states_at_fermi_level_per_eV_per_atom": 0.79, "unenhanced_sommerfeld_coefficient_mJ_per_K2_per_mol_of_atoms": 1.85, "density_g_per_cm3": 5.7, "volume_Å3_per_atom": 13.55, "magnetic_order": "ferrimagnetic", "kind_of_order_is_decided_in_this_method": true, "net_moment_μB_per_formula_unit": 4.15, "dimensions_of_bonding": 3, "is_polar": false, "nearest_neighbours_Å": {"V–V": 2.31, "V–Cr": 2.6, "V–Al": 2.66}, "neighbours": {"V1 and V3": "10 V (2 at 2.31 to 2.45 and 8 at 2.87 to 2.93 Å), 2 Cr at 2.65 to 2.66 Å and 2 Al at 2.67 to 2.68 Å", "V2 and V4": "10 V (2 at 2.34 to 2.43 and 8 at 2.93 to 2.96 Å) and 4 Al at 2.66 to 2.68 Å", "V5": "10 V (2 at 2.34 to 2.45 and 8 at 2.87 to 2.96 Å), 1 Cr at 2.60 Å and 3 Al (2 at 2.68 and 1 at 2.69 Å)", "Cr": "12 V (4 at 2.60, 4 at 2.65 and 4 at 2.66 Å) [icosahedron]", "Al1 and Al2": "12 V at 2.66 to 2.69 Å [icosahedron]"}, "lowest_mixture_of_other_formulas": [{"formula": "V3Al", "space_group": "Fm-3m", "share_of_atoms": 0.75, "formation_energy_eV_per_atom": -0.278, "structure_is_from": "our own calculations"}, {"formula": "V", "share_of_atoms": 0.188}, {"formula": "Cr", "share_of_atoms": 0.062}], "energy_above_that_mixture_meV_per_atom": 78}, "notes_on_the_results": {"notes": ["The relaxed crystal is itself among the listed phases, one from Alexandria."]}, "run_times": {"relaxation_and_ground_state": ["The learned potential PET-OMat, first guess at the structure, which DFT may not use (16 atoms): 14 s on 4 vCPUs (AMD EPYC).", "r²SCAN single point (16 atoms, 48 k-points, spin-polarised): 85 s on 4 vCPUs (AMD EPYC).", "r²SCAN single point, 4 runs (spin-polarised, light settings): from 90 s (16 atoms, 196 k-points) to 11 min (32 atoms, 108 k-points) on 16 vCPUs (AMD EPYC), summing to 21 min.", "r²SCAN relaxation, 4 runs: from 16 s (16 atoms, 180 k-points, 7 steps) to 2.3 min (32 atoms, 216 k-points, spin-polarised, 8 steps) on 16 vCPUs (AMD EPYC), summing to 3.9 min.", "r²SCAN single point, 2 runs (16 atoms, light settings): 19 s (216 k-points) and 22 s (196 k-points) on 4 vCPUs (AMD EPYC).", "r²SCAN single point, 27 runs: from 12 s (16 atoms, 196 k-points, spin-polarised, light settings) to 3.3 min (32 atoms, 216 k-points, spin-polarised) on 16 vCPUs (AMD EPYC), summing to 11 min.", "r²SCAN single point with band energies (16 atoms, 432 k-points, bands at 195 k-points, spin-polarised): 55 s on 16 vCPUs (AMD EPYC).", "Together these used 10 vCPU-hours."]}}